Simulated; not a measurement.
{"formula": "Sc2Zn3", "space_group": "Cmcm", "property": "relaxed structure and formation energy", "method": {"name": "r²SCAN", "program": "dft", "known_error": "On alloys and other crystals with few anions or none in our tests, it missed measured formation enthalpies by 0.05 eV per atom and volumes by 1.5% on average. Its competing phases and elements may have used any of our builds. Put on one zero, their energies agreed within 0.13 meV per atom in nine of ten, but about one magnetic run in fifty ended in another state."}, "notes": ["A learned potential took the relaxation's first steps, and DFT finished it. No distortion of lower symmetry was looked for, except any that an order of spins or orbitals brings, so the crystal may be unstable against one.", "The hull is built from a list of measured and predicted phases of these elements, in the same method. Most of those were relaxed by a learned potential and then loosely by DFT, which in a few left the potential's cell as it was.", "In our tests the cohesive energies of 22 transition metals missed by 0.4 eV per atom on average, and a compound carries its elements' errors in proportion.", "The states at the Fermi level are averaged over about 0.1 eV.", "A label such as Sc1 counts that element's sites, in the structure's order.", "The formation energy is relative to hcp Sc (ferromagnetic in r²SCAN, unlike the real metal; the moments lower that metal by about 40 meV per Sc atom) and hcp Zn.", "Our list of phases has no other structure of this formula, so none was compared."], "caution": "Some of these results are doubtful; see the notes after them.", "structure": {"cell": {"a": 3.254, "b": 25.725, "c": 4.284}, "sites": [["Sc", "4c", 0, 0.0739, 0.25], ["Sc", "4c", 0, 0.7879, 0.25], ["Zn", "4c", 0, 0.3802, 0.25], ["Zn", "4c", 0, 0.4764, 0.25], ["Zn", "4c", 0, 0.6729, 0.25]], "relaxed_in": "r²SCAN", "before_relaxation": {"source": "a calculated one from the Alexandria database", "space_group": "Cmcm", "cell": {"a": 3.238, "b": 25.876, "c": 4.364}, "sites": [["Sc", "4c", 0, 0.0741, 0.25], ["Sc", "4c", 0, 0.787, 0.25], ["Zn", "4c", 0, 0.3797, 0.25], ["Zn", "4c", 0, 0.4764, 0.25], ["Zn", "4c", 0, 0.6739, 0.25]]}}, "values": {"formation_energy_eV_per_atom": -0.373, "energy_above_hull_meV_per_atom": 34, "cohesive_energy_eV_per_atom": 2.87, "band_gap_eV": 0.0, "states_at_fermi_level_per_eV_per_atom": 0.57, "unenhanced_sommerfeld_coefficient_mJ_per_K2_per_mol_of_atoms": 1.34, "density_g_per_cm3": 5.3, "volume_Å3_per_atom": 17.93, "magnetic_order": "antiferromagnetic", "kind_of_order_is_decided_in_this_method": false, "net_moment_μB_per_formula_unit": 0.0, "dimensions_of_bonding": 3, "is_polar": false, "nearest_neighbours_Å": {"Zn–Zn": 2.46, "Sc–Zn": 2.87}, "neighbours": {"Sc1": "12 Zn at 2.94 to 3.02 Å and 2 Sc at 3.25 Å", "Sc2": "7 Zn (4 at 2.87, 2 at 2.88 and 1 at 2.96 Å) and 6 Sc (2 at 3.25 and 4 at 3.32 Å)", "Zn1": "3 Zn (1 at 2.47 and 2 at 2.54 Å) and 6 Sc (2 at 2.88 and 4 at 2.94 Å)", "Zn2": "3 Zn (2 at 2.46 and 1 at 2.47 Å) and 6 Sc (4 at 2.98 and 2 at 2.99 Å)", "Zn3": "4 Zn (2 at 2.54 and 2 at 3.25 Å, the nearest two 115° apart) and 7 Sc (4 at 2.87, 1 at 2.96 and 2 at 3.02 Å)"}, "lowest_mixture_of_other_formulas": [{"formula": "ScZn2", "space_group": "P6/mmm", "share_of_atoms": 0.6, "formation_energy_eV_per_atom": -0.407, "structure_is_by_analogy": true}, {"formula": "ScZn", "space_group": "Pm-3m", "share_of_atoms": 0.4, "formation_energy_eV_per_atom": -0.407, "structure_is_from": "the Materials Project"}], "energy_above_that_mixture_meV_per_atom": 34}, "notes_on_the_results": {"notes": ["The relaxed crystal is itself among the listed phases, one from Alexandria.", "The magnetic order is undecided, since the lowest states are too close to rank with confidence. DFT often gives a metal weak moments that the real one lacks, so this one's may not be real."]}, "run_times": {"relaxation_and_ground_state": ["The learned potential PET-MAD, first guess at the structure, which DFT may not use (10 atoms): 13 s on 4 vCPUs (AMD EPYC).", "r²SCAN single point, 2 runs (10 atoms): 9 s (336 k-points, light settings) and 14 s (80 k-points, spin-polarised) on 4 vCPUs (AMD EPYC).", "r²SCAN single point, 15 runs (spin-polarised): from 13 s (10 atoms, 384 k-points, light settings) to 4.5 min (40 atoms, 96 k-points, light settings) on 16 vCPUs (AMD EPYC), summing to 13 min.", "r²SCAN relaxation, 3 runs (spin-polarised): from 21 s (10 atoms, 405 k-points, 5 steps) to 57 s (20 atoms, 360 k-points, 4 steps) on 16 vCPUs (AMD EPYC), summing to 2.0 min.", "r²SCAN single point with band energies (20 atoms, 360 k-points, bands at 144 k-points, spin-polarised): 82 s on 16 vCPUs (AMD EPYC).", "Together these used 4.3 vCPU-hours."]}}